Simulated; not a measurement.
{"formula": "K4Ce3PaS8", "space_group": "R-3m", "property": "magnetic ground state among collinear orders", "method": {"name": "r²SCAN+rVV10", "program": "dft", "known_error": "On compounds of Ce, Yb and the actinides in our tests, it told rightly whether a magnet has a net moment or is an antiferromagnet in 29 of 41, and gave moments to 30 of 43 that have no magnetic order. Its competing phases and elements may have used any of our builds. Put on one zero, their energies agreed within 0.13 meV per atom in nine of ten, but about one magnetic run in fifty ended in another state."}, "notes": ["The moments are spins alone, and a site's is that within a sphere whose radius is about 0.4 of its atom's shortest bond.", "The values with spin–orbit coupling rest on a further run, with no atom moved and the spins started along c. All the others leave it out. A small change in Ce's spin doesn't show that the coupling matters little.", "The polarisation is averaged over about 0.1 eV.", "Few compounds of Pa have been made, so a missing competing phase is likelier than usual.", "r²SCAN leaves the 4f electron of trivalent Ce at the Fermi level, which can make an insulator a metal. A partly filled 4f shell has several states in r²SCAN, and a calculation can end in one that is up to 0.1 eV per atom above the lowest.", "A partly filled 5f shell has several states in r²SCAN, and a calculation can end in one that is up to 0.1 eV per atom above the lowest, with another gap and another ranking of the magnetic orders.", "The moments on protactinium are the spins alone, without the orbital moment, which opposes the spin and is usually as large or larger. The real moments on protactinium, and their order, may be quite different, or they may vanish.", "r²SCAN+rVV10 can give a metal moments that are too large, or that the real one lacks, and can choose the wrong order.", "The moment on Ce is the spin alone, without the orbital moment, which opposes the spin and is usually larger."], "caution": "Some of these results are doubtful; see the notes after them.", "structure": {"cell": {"a": 8.348, "c": 21.87}, "sites": [["K", "3a", 0, 0, 0], ["K", "9e", 0.5, 0, 0], ["Ce", "9d", 0.5, 0, 0.5], ["Pa", "3b", 0, 0, 0.5], ["S", "6c", 0, 0, 0.2378], ["S", "18h", 0.1618, 0.8382, 0.5702]], "relaxed_in": "r²SCAN+rVV10", "starting_structure": "a calculated one from the Alexandria database"}, "values": {"magnetic_order": "ferromagnetic", "kind_of_order_is_decided_in_this_method": true, "net_moment_μB_per_formula_unit": 5.0, "magnetisation_T": 0.13, "site_moments_μB": {"Ce": 1.06, "Pa": 1.14}, "spin_polarisation_at_fermi_level_percent": 95, "with_spin_orbit": {"sizes_of_spin_moments_μB": {"Ce": 1.05, "Pa": 1.03}, "net_spin_moment_μB_per_formula_unit": 4.83}, "without_it_on_the_same_k_points": {"sizes_of_spin_moments_μB": {"Ce": 1.06, "Pa": 1.14}, "net_spin_moment_μB_per_formula_unit": 4.97}}, "ground_state": {"method": "r²SCAN+rVV10", "program": "dft", "energy_above_hull_meV_per_atom": 28}, "notes_on_the_results": {"notes": ["By their coarse meshes of k-points, the list's energies can be several meV off.", "This is the lowest state found from 12 collinear starts. The list's distances and energies, per Ce or Pa atom, are from rougher runs with fewer k-points, on the structure relaxed from parallel spins. With the two compared states relaxed and with the full k-points, the best other state lies 12.4 meV per Ce or Pa atom higher. The list leaves out further states, from +0.1 up.", "The minority spin has a gap of 3.02 eV, with the Fermi level within 0.05 eV of its upper edge. r²SCAN puts the filled 5f levels of protactinium too high and the empty ones too low, which can close a gap, and then makes its magnetic order and spin polarisation unreliable."]}}